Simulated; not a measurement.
{"formula": "Sr4Ag2Ga", "space_group": "R-3m", "property": "Bader charges", "method": {"name": "r²SCAN, with Bader's analysis of the density", "program": "our DFT code", "known_error": "In our tests on over 100 crystals, our DFT code's and VASP's mean charges of an element differed by 0.01 e in the median, and by about 0.3 e at most, in perchlorates, where our DFT code's match a calculation with all the electrons."}, "notes": ["A Bader charge is not an oxidation state: in a salt it's usually smaller, and in an alloy it also counts how the atoms share the space.", "Our own script averages the atoms' charges, and gives any maximum of the density on a bond between two like atoms of a non-metal or metalloid to those atoms.", "Electrons between the atoms, as in an electride, count as an atom's unless the density has a maximum there."], "structure": {"cell": {"a": 5.518, "c": 26.766}, "sites": [["Sr", "6c", 0, 0, 0.1233], ["Sr", "6c", 0, 0, 0.3732], ["Ag", "6c", 0, 0, 0.25], ["Ga", "3a", 0, 0, 0]], "relaxed_in": "r²SCAN", "starting_structure": "a calculated one from the Alexandria database"}, "values": {"mean_charges_e": {"Sr": 1.23, "Ag": -1.67, "Ga": -1.59}, "mean_basin_volumes_Å3": {"Sr": 24.3, "Ag": 49.4, "Ga": 39.3}}, "ground_state": {"method": "r²SCAN", "program": "our DFT code", "energy_above_hull_meV_per_atom": 66, "magnetic_order": "none"}, "run_times": {"this_property": ["Our DFT code, r²SCAN single point with Bader charges (7 atoms, 392 k-points): 21 s on 4 vCPUs (AMD EPYC)."]}}